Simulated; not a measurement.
{"formula": "MgPd7Cu4", "space_group": "P-1", "property": "Bader charges", "method": {"name": "r²SCAN, with Bader's analysis of the density", "program": "our DFT code", "known_error": "In our tests on over 100 crystals, our DFT code's and VASP's mean charges of an element differed by 0.01 e in the median, and by about 0.3 e at most, in perchlorates, where our DFT code's match a calculation with all the electrons."}, "notes": ["Sites are numbered by element in the order of the structure's list, and are given only where an element's atoms differ by 0.05 e or more.", "A Bader charge is not an oxidation state: in a salt it's usually smaller, and in an alloy it also counts how the atoms share the space.", "Our own script averages the atoms' charges, and gives any maximum of the density on a bond between two like atoms of a non-metal or metalloid to those atoms.", "Electrons between the atoms, as in an electride, count as an atom's unless the density has a maximum there."], "values": {"mean_charges_e": {"Mg": 1.61, "Pd": -0.35, "Cu": 0.2}, "charges_of_unlike_sites_e": {"Pd1": -0.4, "Pd2": -0.31, "Pd3": -0.33, "Pd4": -0.38, "Cu1": 0.24, "Cu2": 0.17}, "mean_basin_volumes_Å3": {"Mg": 5.2, "Pd": 16.5, "Cu": 11.7}}, "structure": {"cell": {"a": 4.722, "b": 5.367, "c": 7.143, "alpha": 76.92, "beta": 72.07, "gamma": 88.86}, "sites": [["Mg", "1a", 0, 0, 0], ["Pd", "1c", 0, 0.5, 0], ["Pd", "2i", 0.1694, 0.9182, 0.3397], ["Pd", "2i", 0.3242, 0.3333, 0.6609], ["Pd", "2i", 0.4941, 0.7488, 0.9969], ["Cu", "2i", 0.1674, 0.4176, 0.3315], ["Cu", "2i", 0.3417, 0.8286, 0.6612]], "relaxed_in": "r²SCAN", "starting_structure": "a calculated one from the Alexandria database"}, "ground_state": {"method": "r²SCAN", "program": "our DFT code", "energy_above_hull_meV_per_atom": 39, "magnetic_order": "none"}, "run_times": {"this_property": ["Our DFT code, r²SCAN single point with Bader charges (12 atoms, 540 k-points): 50 s on 16 vCPUs (AMD EPYC)."]}}